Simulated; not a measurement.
{"formula": "SrSe2", "space_group": "I4/mcm", "property": "band gap", "method": {"name": "HSE06, without phonons or spin–orbit coupling, but for the values that name the coupling", "program": "dft", "known_error": "In our tests on 150 semiconductors to which it gave 1 to 4 eV, HSE06 missed the measured gap by 0.3 eV on average, and was up to about 1 eV too narrow in ionic ones."}, "notes": ["HSE06's band edges were sought on its k-mesh, at points where the ground state's bands lie at or near their edges, and where its own levels pointed to a narrower gap. So a place that symmetry doesn't fix is usually taken from those bands, and is only rough.", "Coordinates of k are in the reciprocal axes of the conventional cell."], "caution": "The crystal's structure or ground state is in some doubt; see the notes after the results.", "values": {"band_gap_eV": 1.49, "gap_type": "indirect", "valence_top_at": "zone-boundary point k = (0, 0, 1)", "conduction_bottom_at": "near k = (0.26, 0.26, 0)", "least_direct_gap_eV": 2.49, "least_direct_gap_at": "near k = (0.23, 0.23, 0)", "band_gap_with_spin_orbit_eV": 1.48}, "structure": {"cell": {"a": 6.425, "c": 7.945}, "sites": [["Sr", "4a", 0, 0, 0.25], ["Se", "8h", 0.1321, 0.6321, 0]], "relaxed_in": "r²SCAN+rVV10", "starting_structure": "a calculated one from the Alexandria database"}, "ground_state": {"method": "r²SCAN+rVV10", "program": "dft", "energy_above_hull_meV_per_atom": 6, "band_gap_eV": 0.95, "magnetic_order": "none"}, "notes_on_the_results": {"notes": ["The gap with spin–orbit coupling is HSE06's, less the 0.01 eV that the coupling takes from the gap in r²SCAN on this structure.", "The remaining notes are on the crystal's structure and ground state.", "Learned potentials relaxed some other structures of this formula and put them higher, and DFT didn't calculate them, so one may still be lower."]}, "run_times": {"this_property": ["HSE06 single point with band energies (6 atoms, 5×5×5 k-mesh, bands at 6 k-points): 23 s on 16 vCPUs (AMD EPYC).", "r²SCAN single point, 2 runs (6 atoms): 5 s (75 k-points) and 5 s (6×6×6 k-mesh) on 4 vCPUs (AMD EPYC).", "r²SCAN single point with band energies, 3 runs (6 atoms, 75 k-points): from 6 s (bands at 27 k-points) to 9 s (bands at 40 k-points) on 4 vCPUs (AMD EPYC), summing to 24 s.", "r²SCAN+SOC single point with band energies (6 atoms, 75 k-points, with a search for the band edges over many further k-points): 11 s on 16 vCPUs (AMD EPYC).", "Together these used 11 vCPU-minutes.", "Of these, the runs added for a study of the band edges with spin–orbit coupling (methods run: r²SCAN, r²SCAN+SOC) used 5.2 vCPU-minutes.", "A calculation may also rest on runs that weren't added for it."]}}